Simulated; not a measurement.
{"material": "amorphous Al₉₀Si₁₀ oxide", "family": "amorphous high-κ oxides", "design": {"base": "Al", "second": "Si", "second_percent": 10, "third": null, "third_percent": 0, "fourth": null, "fourth_percent": 0, "nitrogen": 0}, "nominal_atomic_percent": {"Al": 35.29, "O": 60.78, "Si": 3.92}, "method": "One cell of this glass, which learned potentials quenched from the melt and DFT then relaxed. One cell's values scatter about the glass's. Springs kept the hot anions from pairing. So fast a quench leaves more disorder than a real glass has, and the composition may really crystallise or unmix. VASP then calculated the cells in r²SCAN+rVV10 at one k-point, without spin. A learned potential proposes how the ions follow a strain or a field, and directions in which it slides are pinned. That can leave one cell's modulus a fifth too high. The moduli are Voigt's averages, an upper bound. Neighbours are counted within 1.32 times the cation's usual distance to its three nearest anions, and their means are over the cations. The mean bond length averages each kind of bond's median. The formation energy is from the elements' crystals and molecules, with no correction. The electrons' responses are plain r²SCAN's. The spectrum is of independent electrons on a finer mesh, with the empty bands raised by HSE06's shift. Tauc's line is fitted where α is 30,000 to 200,000 per cm, and no gap is given where it ends well below the cells' lowest transitions. The index is at 633 nm, from ε∞ in a finite field, with that spectrum's dispersion.", "check_against_measurements": {"summary": "Against measurements on dense films and bulk glasses of oxides and oxynitrides, this method's mean error, and its root-mean-square error in a change, were: density 1% low and 5% (45 cases); Young's modulus 18% low and 21% (29 cases); index 1% high and 3% (34 cases); dielectric constant κ 3% low and 37% (76 cases); Tauc gap 13% low and 23% (31 cases, and 1 with no value). Over amorphous materials of all sorts, they were 1% high and 2% for 50 bond lengths, and 1% high and 13% for 53 coordination numbers. No formation energy or thermal conductivity was compared.", "properties": {"density": {"bar": "met", "least_change_taken_as_resolved": "12%"}, "Young's modulus": {"bar": "missed, with an error in a change of 21% (23% among films), against a bar of 11% and 64% for predicting no change", "least_change_taken_as_resolved": "26%"}, "refractive index": {"bar": "missed, with an error in a change of 4.1% among films, against a bar of 3.5% and 19% for predicting no change", "least_change_taken_as_resolved": "7%"}, "dielectric constant κ": {"bar": "missed, with an error in a change of 37% (45% among films), against a bar of 15% and 90% for predicting no change", "least_change_taken_as_resolved": "57%"}, "Tauc gap": {"bar": "missed, with an error in a change of 23%, against a bar of 9% and 39% for predicting no change", "least_change_taken_as_resolved": "26%"}, "mean bond length": {"bar": "missed, with an error in a change of 2.7% among films, against a bar of 2% and 22% for predicting no change", "least_change_taken_as_resolved": "4%"}, "mean coordination number": {"bar": "missed, with an error in a change of 13% (15% among films), against a bar of 10% and 69% for predicting no change", "least_change_taken_as_resolved": "17%"}}}, "atoms_in_the_cell": {"Al": 36, "O": 62, "Si": 4}, "density_g_per_cm3": 3.129, "youngs_modulus_gpa": 165.056, "mean_coordination": 4.525, "mean_bond_length_angstrom": 1.792, "formation_energy_ev_per_atom": -3.189, "static_dielectric_constant": 7.904, "refractive_index": 1.666, "tauc_gap_ev": 5.726, "bulk_modulus_gpa": 121.483, "shear_modulus_gpa": 64.801, "electronic_dielectric_constant": 2.737, "hse06_gap_between_levels_at_gamma_ev": 5.417, "failures": [], "structure_from_the_learned_potential": {"cubic_cell_side_angstrom": 10.329, "positions_angstrom": {"Al": [[10.069, 5.765, 7.885], [8.183, 1.227, 8.835], [1.771, 10.265, 2.478], [0.35, 2.703, 4.084], [1.729, 6.377, 10.081], [8.101, 4.166, 8.746], [1.349, 7.549, 6.907], [2.879, 3.359, 0.004], [5.495, 10.104, 8.782], [2.682, 0.298, 7.537], [2.993, 8.979, 4.957], [3.447, 2.501, 2.973], [3.551, 8.697, 9.921], [4.406, 10.072, 1.698], [0.585, 0.212, 5.322], [8.56, 9.432, 0.297], [1.008, 2.728, 7.097], [9.99, 6.136, 4.542], [9.51, 1.172, 1.599], [2.602, 5.149, 3.754], [7.988, 0.712, 5.73], [4.647, 6.496, 1.425], [6.605, 6.37, 4.32], [5.552, 4.089, 2.017], [9.476, 9.109, 7.757], [1.871, 7.429, 2.511], [5.197, 4.984, 9.107], [1.068, 0.482, 9.644], [6.025, 3.046, 5.006], [5.219, 2.429, 8.142], [7.601, 6.632, 6.85], [8.682, 8.896, 3.536], [0.239, 3.64, 9.732], [4.549, 7.249, 7.062], [8.334, 4.152, 5.535], [9.445, 6.676, 1.564]], "O": [[5.043, 2.952, 3.578], [4.196, 5.526, 7.587], [2.444, 0.092, 5.771], [9.698, 2.983, 0.842], [3.72, 5.156, 5.086], [8.284, 6.433, 5.15], [5.232, 5.113, 0.515], [9.032, 5.132, 2.219], [9.166, 2.399, 3.017], [9.155, 10.038, 4.818], [0.784, 7.104, 1.089], [0.151, 1.968, 5.734], [7.111, 3.4, 1.658], [5.041, 3.228, 6.471], [5.731, 5.815, 2.824], [4.537, 8.781, 4.302], [1.249, 6.211, 3.754], [1.561, 2.255, 9.983], [0.752, 0.378, 1.108], [3.223, 6.243, 2.442], [6.428, 3.808, 8.646], [2.988, 7.764, 6.28], [4.676, 8.527, 8.301], [9.043, 2.698, 8.662], [1.675, 4.673, 0.051], [7.018, 8.254, 3.835], [9.325, 5.174, 9.566], [2.949, 8.921, 1.484], [8.87, 9.801, 2.059], [2.536, 3.322, 6.53], [0.583, 4.151, 7.983], [8.373, 0.874, 0.208], [7.067, 9.123, 9.43], [2.31, 9.617, 9.022], [3.864, 3.286, 1.474], [5.858, 10.234, 2.59], [3.301, 0.828, 2.587], [8.37, 4.969, 7.158], [2.029, 3.431, 3.56], [4.279, 0.881, 7.833], [6.419, 0.158, 5.188], [9.923, 9.602, 9.39], [6.797, 4.594, 4.786], [8.26, 7.57, 0.533], [6.472, 1.245, 8.57], [7.632, 2.453, 5.631], [1.765, 8.839, 3.669], [6.506, 6.46, 8.865], [0.359, 6.309, 6.213], [0.499, 9.08, 6.606], [6.013, 6.969, 6.091], [8.513, 0.217, 7.354], [4.06, 3.455, 9.051], [9.859, 4.277, 4.689], [0.883, 0.954, 3.652], [8.813, 7.491, 7.747], [9.544, 7.439, 3.191], [3.377, 6.944, 10.17], [5.623, 7.803, 0.778], [4.602, 10.161, 10.315], [1.084, 6.875, 8.525], [1.174, 1.151, 7.889]], "Si": [[5.938, 9.497, 4.008], [8.66, 3.608, 1.939], [6.791, 7.6, 10.013], [3.76, 4.317, 6.453]]}}, "structure_relaxed_by_dft": {"cubic_cell_side_angstrom": 10.328, "positions_angstrom": {"Al": [[10.061, 5.763, 7.877], [8.18, 1.23, 8.842], [1.775, 10.262, 2.472], [0.352, 2.705, 4.083], [1.728, 6.378, 10.078], [8.091, 4.169, 8.742], [1.346, 7.549, 6.91], [2.865, 3.357, 0.005], [5.497, 10.107, 8.778], [2.681, 0.296, 7.532], [2.988, 8.966, 4.959], [3.443, 2.497, 2.974], [3.555, 8.694, 9.913], [4.411, 10.07, 1.693], [0.589, 0.214, 5.319], [8.565, 9.432, 0.301], [1.007, 2.731, 7.091], [9.996, 6.134, 4.538], [9.515, 1.168, 1.609], [2.609, 5.148, 3.746], [7.998, 0.727, 5.731], [4.658, 6.494, 1.427], [6.596, 6.367, 4.32], [5.543, 4.084, 2.02], [9.465, 9.111, 7.754], [1.878, 7.428, 2.507], [5.19, 4.982, 9.11], [1.063, 0.477, 9.637], [6.021, 3.041, 5.011], [5.214, 2.428, 8.144], [7.595, 6.628, 6.847], [8.686, 8.895, 3.539], [0.228, 3.638, 9.726], [4.549, 7.247, 7.059], [8.327, 4.173, 5.522], [9.444, 6.676, 1.567]], "O": [[5.037, 2.95, 3.582], [4.199, 5.526, 7.588], [2.443, 0.087, 5.766], [9.706, 2.984, 0.851], [3.726, 5.164, 5.078], [8.281, 6.404, 5.144], [5.238, 5.11, 0.518], [9.022, 5.135, 2.216], [9.163, 2.394, 3.021], [9.157, 10.033, 4.824], [0.786, 7.1, 1.091], [0.149, 1.966, 5.732], [7.103, 3.393, 1.668], [5.035, 3.226, 6.472], [5.732, 5.818, 2.824], [4.539, 8.781, 4.318], [1.256, 6.211, 3.752], [1.551, 2.25, 9.979], [0.756, 0.369, 1.104], [3.225, 6.239, 2.431], [6.422, 3.808, 8.641], [2.984, 7.757, 6.286], [4.687, 8.526, 8.293], [9.04, 2.704, 8.678], [1.667, 4.673, 0.045], [7.026, 8.251, 3.848], [9.316, 5.175, 9.561], [2.958, 8.911, 1.486], [8.873, 9.797, 2.065], [2.529, 3.333, 6.521], [0.577, 4.153, 7.976], [8.38, 0.876, 0.213], [7.071, 9.126, 9.427], [2.311, 9.612, 9.015], [3.848, 3.296, 1.478], [5.864, 10.221, 2.586], [3.307, 0.826, 2.578], [8.368, 4.971, 7.159], [2.026, 3.431, 3.562], [4.278, 0.88, 7.828], [6.428, 0.166, 5.187], [9.92, 9.601, 9.383], [6.773, 4.594, 4.797], [8.268, 7.572, 0.529], [6.47, 1.251, 8.583], [7.634, 2.463, 5.63], [1.768, 8.837, 3.666], [6.507, 6.452, 8.859], [0.355, 6.314, 6.21], [0.493, 9.081, 6.606], [6.012, 6.973, 6.089], [8.505, 0.223, 7.356], [4.053, 3.453, 9.055], [9.859, 4.275, 4.681], [0.884, 0.952, 3.647], [8.806, 7.494, 7.739], [9.547, 7.436, 3.198], [3.379, 6.939, 10.156], [5.626, 7.8, 0.775], [4.603, 10.154, 10.309], [1.079, 6.87, 8.523], [1.178, 1.152, 7.881]], "Si": [[5.942, 9.494, 4.012], [8.656, 3.606, 1.942], [6.797, 7.597, 10.006], [3.761, 4.322, 6.448]]}}, "run_times": ["melt and quench on the learned potential PET-MAD-S 1.6 (with VASP's single points, to correct its pressure), 6 runs (102 atoms): 6,666 to 7,179 s each on 4 vCPUs (AMD EPYC).", "r²SCAN+rVV10 relaxation in VASP, 6 runs (102 atoms): 213 to 382 s each on 16 vCPUs (AMD EPYC).", "r²SCAN response to a field in VASP, 4 runs (102 atoms): 544 to 896 s each on 16 vCPUs (AMD EPYC).", "r²SCAN+rVV10 force constants in VASP, 4 runs (102 atoms): 248 to 626 s each on 16 vCPUs (AMD EPYC, Intel Xeon).", "r²SCAN+rVV10 elastic constants in VASP, 6 runs (102 atoms): 516 to 923 s each on 16 vCPUs (AMD EPYC, Intel Xeon).", "HSE06 levels in VASP, 4 runs (102 atoms): 75 to 307 s each on 16 vCPUs (AMD EPYC, Intel Xeon).", "r²SCAN optical spectrum in VASP, 4 runs (102 atoms): 238 to 751 s each on 16 vCPUs (AMD EPYC, Intel Xeon)."]}